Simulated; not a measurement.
{"series": "Loss of F from TaF3Z (Z doubly bound) as a radical, in the gas", "what_changes": "the ligand Z, which stays", "about": "These values are gathered from the members' own records, and the series may have further members that aren't given here. A pair of members is compared in the methods that have both. The methods disagree on it if two put it in opposite orders, each by more than any stated margin, and it's otherwise too close to tell if one is within that margin. Signs are counted likewise. A percentage is null where the mean size is within the margin. Agreement between methods doesn't show that they're right.", "quantities": [{"quantity": "the reaction's enthalpy at 298 K, in kJ/mol", "methods_and_checks": ["Single points, in Gaussian bases, on PBE0-D3(BJ) structures, with shared vibrational and spin–orbit terms. CCSD(T) is in a triple-zeta basis, with MP2's correction to quadruple zeta. A member may never have been made. The check that follows covers only the members that are marked as within it. On 30 measured transition metals' bond enthalpies (nearly all to F, Cl or methyl, and none of them to Zr or Hf), ωB97M-V is off by a mean of 18 kJ/mol (4.8%), and passes the marks that were set beforehand."], "members": [{"member": "TaOF3 (Z = O)", "note": "It's within the check.", "ωB97M-V": 626.2, "PBE0-D3(BJ)": 615.8, "r²SCAN-D4": 632.0, "ωB97M(2)": 623.9, "CCSD(T)": 629.4}, {"member": "Ta(NEt)F3 (Z = NEt, ethylimido)", "note": "It's within the check.", "ωB97M-V": 621.2, "PBE0-D3(BJ)": 610.7, "r²SCAN-D4": 625.6, "ωB97M(2)": 619.5, "CCSD(T)": 623.9}, {"member": "Ta(NtBu)F3 (Z = NtBu, tert-butylimido)", "note": "It's within the check.", "ωB97M-V": 621.9, "PBE0-D3(BJ)": 611.6, "r²SCAN-D4": 626.4, "ωB97M(2)": 620.0, "CCSD(T)": 624.4}], "agreement": {"margin": 4.0, "all methods": {"on_each_member's_sign": {"agree": 3, "disagree": 0}, "on_each_pair's_order": {"agree": 1, "disagree": 0, "too_close_to_tell": 2}}, "PBE0-D3(BJ) against ωB97M-V": {"on_each_member's_sign": {"agree": 3, "disagree": 0}, "on_each_pair's_order": {"agree": 2, "disagree": 0, "too_close_to_tell": 1}, "mean_difference": -10.4, "mean_absolute_difference_as_percent_of_the_mean_size": 1.7, "mean_absolute_difference_in_changes_between_members_as_percent_of_their_mean_size": null}, "r²SCAN-D4 against ωB97M-V": {"on_each_member's_sign": {"agree": 3, "disagree": 0}, "on_each_pair's_order": {"agree": 2, "disagree": 0, "too_close_to_tell": 1}, "mean_difference": 4.9, "mean_absolute_difference_as_percent_of_the_mean_size": 0.8, "mean_absolute_difference_in_changes_between_members_as_percent_of_their_mean_size": null}, "ωB97M(2) against ωB97M-V": {"on_each_member's_sign": {"agree": 3, "disagree": 0}, "on_each_pair's_order": {"agree": 1, "disagree": 0, "too_close_to_tell": 2}, "mean_difference": -1.97, "mean_absolute_difference_as_percent_of_the_mean_size": 0.3, "mean_absolute_difference_in_changes_between_members_as_percent_of_their_mean_size": null}, "CCSD(T) against ωB97M-V": {"on_each_member's_sign": {"agree": 3, "disagree": 0}, "on_each_pair's_order": {"agree": 2, "disagree": 0, "too_close_to_tell": 1}, "mean_difference": 2.8, "mean_absolute_difference_as_percent_of_the_mean_size": 0.4, "mean_absolute_difference_in_changes_between_members_as_percent_of_their_mean_size": null}}}, {"quantity": "the length of the bond that breaks, in Å", "methods_and_checks": ["Relaxed in PBE0-D3(BJ), in the DFT code. On 33 measured gas-phase bond lengths, PBE0-D3(BJ) is off by a mean of 0.009 Å (0.5%), and passes the marks that were set beforehand."], "members": [{"member": "TaOF3 (Z = O)", "PBE0-D3(BJ)": 1.859}, {"member": "Ta(NEt)F3 (Z = NEt, ethylimido)", "PBE0-D3(BJ)": 1.872}, {"member": "Ta(NtBu)F3 (Z = NtBu, tert-butylimido)", "PBE0-D3(BJ)": 1.873}]}]}